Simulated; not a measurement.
{"formula": "Pd8As2Se", "space_group": "C2/m", "property": "band gap", "method": {"name": "HSE06, without phonons or spin–orbit coupling", "program": "dft", "known_error": "In our tests HSE06 closed several narrow gaps, of up to 0.3 eV, and an optical one of 0.75 eV. A zero can also be false where the real crystal has a lower symmetry."}, "notes": ["The calculation keeps the crystal's symmetry, so it could miss a gap that needs orbitals or charges to order, or atoms to pair."], "structure": {"cell": {"a": 14.815, "b": 4.028, "c": 6.154, "beta": 109.95}, "sites": [["Pd", "4i", 0.0914, 0, 0.4609], ["Pd", "4i", 0.173, 0, 0.9626], ["Pd", "4i", 0.3006, 0, 0.6896], ["Pd", "4i", 0.4681, 0, 0.233], ["As", "4i", 0.318, 0, 0.312], ["Se", "2a", 0, 0, 0]], "relaxed_in": "r²SCAN", "starting_structure": "a calculated one from the Alexandria database"}, "values": {"band_gap_eV": 0.0}, "ground_state": {"method": "r²SCAN", "program": "dft", "energy_above_hull_meV_per_atom": 46, "band_gap_eV": 0.0, "magnetic_order": "none"}, "run_times": {"this_property": ["HSE06 single point with band energies (11 atoms, 135 k-points, bands at 13 k-points): 45 s on 16 vCPUs (AMD EPYC).", "HSE06 single point (11 atoms, 135 k-points): 59 s on 16 vCPUs (Intel Xeon).", "Together these used 28 vCPU-minutes."]}}